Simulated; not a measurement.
{"subject": "A step of wet etching: the Ge–O bond of Ge(OH)₂F–OSiH₃, attacked in water by HCl, with 3 further water molecules", "context": "The cluster is a free molecule that stands for one site of SiGe's oxide, with no lattice to hold it. The etchant is met in hydrochloric acid and the SC-2 clean. Clusters and etchants are crossed systematically, so this needn't be a workable etch, and one step's rate isn't a film's etch rate.", "cluster_smiles": "[OH][Ge:1]([OH])([F])[O:2][SiH3]", "etchant_smiles": "[ClH:3]", "numbered_atoms": "1 is the centre, 2 leaves it, and 3 or an atom like it attacks. Protons on N, O, S and halogens are free to move, so the names are of the starting forms.", "total_charge": 0, "method": {"search": "A learned potential (OrbMol-v2), with a correction for the solvent that we fitted to DFT, searched at random for the complexes, intermediates and saddles, with protons passing directly or by way of the other molecules. It kept only paths on which the named etchant breaks the named bond, though a water may bind the centre too, and which leave the cluster's other bonds whole. So an attack by another of the molecules, on another bond or on a capping group may be faster. Most of that search ran on a quicker network that we taught to copy the potential, which then refined the lowest. All structures are closed shells, so no path by way of radicals, or of the solid's own electrons and holes, was searched.", "structures_and_vibrations": "B3LYP-D4 in PySCF, in a C-PCM continuum of water with SMD's radii (but at least 2 Å for metals), then converged the lowest candidates, followed each saddle downhill to both its ends by relaxations in short steps, and gave the vibrations, by differences of its forces. Its basis is def2-SVP on H to F, and def2-TZVP on heavier atoms without the main groups' f functions, with diffuse functions on N, chalcogens and halogens. Every structure, vibration and energy here is from DFT or beyond. ", "energies": "Final energies are single points by PySCF, in the def2-TZVPD basis with density fitting, in SMD's continuum of water at 25 °C, with SMD18's radii for Br and I and at least 2 Å for each metal. Elements past Kr have def2's scalar-relativistic core potentials, and there is no other relativity, no spin–orbit coupling and no counterpoise correction. The second continuum is C-PCM, with 1.2 times the van der Waals radii (1.32 Å for H, and at least 2.4 Å for metals) and no surface tensions. The values in a vacuum are on the same structures. There most ions with two or more negative charges don't bind their last electrons, which only the basis holds in. CCSD(T) is a composite estimate of its basis limit in a vacuum, with ωB97M-V's solvation energy added: Hartree–Fock in quadruple zeta, MP2's correlation extrapolated from triple and quadruple zeta (both by PySCF), and Psi4's DLPNO-CCSD(T) less its local MP2 in triple zeta, with its normal cut-offs, but for a tight one on pairs and looser ones on triples. The bases are jun-cc-pV(n+d)Z for H, B to F and Al to Cl, cc-pwCVnZ for the d block, and aug-cc-pwCVnZ less its highest diffuse shell for the heavier p block, with core potentials from Cu on. The d block's outer cores and the heavier p block's d shells are correlated, and other cores are frozen. On 14 small reactions of ours, the local approximation was 0.014 eV (0.6% of their mean size) from canonical CCSD(T) on average, and at most 0.04 eV (3%), and bound every complex a little too weakly.", "charges_and_bond_orders": "Charges, Wiberg's bond orders (both in intrinsic atomic orbitals) and frontier levels are ωB97M-V's in SMD. Atoms are numbered by their lines in that point's own structure, and angles are in degrees.", "free_energies": "A free energy adds to each method's energy the zero-point and thermal terms of a rigid rotor and harmonic oscillator, with Grimme's free-rotor entropy for soft modes, at 1 mol/L. Each state is the lowest arrangement that was found for it, with no symmetry number or entropy of conformers, so values are for one bond. Changes of conformer and of hydrogen bonds, the moves of protons away from an intermediate's centre or within the reactants' and products' complexes, and a metal's uptake of water are all taken to be fast.", "barriers_and_rates": "The barrier is the largest rise in free energy along the path, from the separate reactants, their complex, or any intermediate that is reached before that rise's top. B3LYP-D4, with estimated thermal terms, judges which minima off the path are so reached. But where such a minimum seemed deep enough to raise the barrier, and its way in lay within about 30 kJ/mol of that top, ωB97M-V at 25 °C settles it for all methods. Every method's barrier is along the path that is lowest by ωB97M-V, which needn't be its own lowest. Rates are Eyring's, with no tunnelling or recrossing. The continuum is that of pure water at 25 °C at every temperature, which is a rough stand-in for a hot or concentrated bath, and its own entropy is counted in the energy. Bringing molecules together costs a gas's entropy here, so a barrier from the separate reactants probably grows too fast with temperature, by roughly 15 kJ/mol in 100 K, and these rates give no reliable activation energy."}, "known_errors": "These calculations missed their check against measurements, in every method. On 31 measured rates of molecules in water, ωB97M-V's barriers are 13 kJ/mol (17%) off on average, which is over a hundredfold in rate. It orders 49 of 53 clearly different pairs of molecules' rates rightly, but its differences are about as far off as the measured ones are large. Against 19 etch rates of Si, Ge and their compounds, each taken as one site's barrier, it's 27 kJ/mol (30%) off, and orders only 16 of 21 clear pairs rightly, so it doesn't predict selectivities. Its 22 activation energies are 30 kJ/mol (51%) too low on average. No molecule tested an oxidation, fluoride's attack on Si, or any bond of Si or Ge but Si–O, and nothing tested HfO₂, ZrO₂, a low-k film or any III–V compound but AlN. In our own tests, three new searches in place of the one, with an earlier and less thorough way of following them up, moved 102 barriers by 4 kJ/mol (6%) on average, 13 of them by over 10, and by at most 26. Converging and vibrating the structures again in a triple-zeta basis on every atom moved 21 smaller cases' barriers by 1.2 kJ/mol (1.4%) on average, and by at most 4. The forces leave out the grid's response. Adding it, on a finer grid, moved 34 structures' free energies by 0.3 kJ/mol on average (0.4% of a typical barrier), and by at most 3.", "separate_reactants": {"about": "The zero of every level is the cluster alone at 1 mol/L, and the etchant together with its waters at 1 mol/L, each in the continuum. That leaves out the coming together of Cl⁻ and H₃O⁺ from a dilute bath, whose free energy is +22 kJ/mol by ωB97M-V at 1 mol/L, from three waters round each.", "cluster": {"centre": "Ge2", "centre's_charge": 1.88, "centre's_neighbours": [{"atoms": "Ge2–O5", "group": "O(Si), which leaves", "length_ang": 1.743, "bond_order": 0.77, "charge": -0.97, "hydrogen_bonds_accepted": 0}, {"atoms": "Ge2–O1", "group": "OH", "length_ang": 1.756, "bond_order": 0.81, "charge": -0.85, "hydrogen_bonds_accepted": 0, "angle_from_the_leaving_atom": 109}, {"atoms": "Ge2–O3", "group": "OH", "length_ang": 1.758, "bond_order": 0.81, "charge": -0.85, "hydrogen_bonds_accepted": 0, "angle_from_the_leaving_atom": 114}, {"atoms": "Ge2–F4", "group": "F", "length_ang": 1.76, "bond_order": 0.62, "charge": -0.57, "hydrogen_bonds_accepted": 0, "angle_from_the_leaving_atom": 105}], "highest_filled_eV": -11.279, "lowest_empty_eV": 0.424, "imaginary_modes_counted_as_real_per_cm": ["40i", "33i"]}, "etchant_with_its_waters": {"molecules": "Cl⁻ + H₃O⁺ + 2 H₂O", "highest_filled_eV": -9.665}}, "mechanism": "associative: the centre takes a new group, and the bond breaks afterwards", "lowest_path_found": [{"point": "the reactants' complex", "molecules": "GeSiH₅O₃F + Cl⁻ + H₃O⁺ + 2 H₂O", "free_energy_at_25_C_kJ_per_mol": {"ωB97M-V": 19.2, "PBE0-D3(BJ)": 14.0, "r²SCAN-D4": 14.1, "LC-ωPBE-D3(BJ)": 21.1, "ωB97M-V in C-PCM": 24.7}, "energy_without_thermal_terms_by_ωB97M-V_kJ_per_mol": -45.5, "centre": "Ge2", "centre's_charge": 1.85, "centre's_neighbours": [{"atoms": "Ge2–O5", "group": "O(Si), which leaves", "length_ang": 1.782, "bond_order": 0.69, "charge": -0.96, "hydrogen_bonds_accepted": 1}, {"atoms": "Ge2–O1", "group": "OH", "length_ang": 1.753, "bond_order": 0.83, "charge": -0.86, "hydrogen_bonds_accepted": 0, "angle_from_the_leaving_atom": 111}, {"atoms": "Ge2–O3", "group": "OH", "length_ang": 1.748, "bond_order": 0.84, "charge": -0.87, "hydrogen_bonds_accepted": 0, "angle_from_the_leaving_atom": 111}, {"atoms": "Ge2–F4", "group": "F", "length_ang": 1.751, "bond_order": 0.64, "charge": -0.56, "hydrogen_bonds_accepted": 0, "angle_from_the_leaving_atom": 105}]}, {"point": "saddle 1", "what": "Between the two ends of its descents, Ge2–Cl7 forms.", "unstable_mode_per_cm": "61i", "that_mode_mostly_changes": ["Ge2–Cl7"], "free_energy_at_25_C_kJ_per_mol": {"ωB97M-V": 21.0, "PBE0-D3(BJ)": 20.7, "r²SCAN-D4": 19.6, "LC-ωPBE-D3(BJ)": 24.6, "ωB97M-V in C-PCM": 21.6}, "energy_without_thermal_terms_by_ωB97M-V_kJ_per_mol": -45.2, "centre": "Ge2", "centre's_charge": 1.84, "centre's_neighbours": [{"atoms": "Ge2–O5", "group": "O(Si), which leaves", "length_ang": 1.741, "bond_order": 0.79, "charge": -0.96, "hydrogen_bonds_accepted": 0}, {"atoms": "Ge2–O1", "group": "OH", "length_ang": 1.766, "bond_order": 0.79, "charge": -0.83, "hydrogen_bonds_accepted": 1, "angle_from_the_leaving_atom": 118}, {"atoms": "Ge2–O3", "group": "OH", "length_ang": 1.777, "bond_order": 0.75, "charge": -0.81, "hydrogen_bonds_accepted": 1, "angle_from_the_leaving_atom": 113}, {"atoms": "Ge2–F4", "group": "F", "length_ang": 1.755, "bond_order": 0.63, "charge": -0.57, "hydrogen_bonds_accepted": 0, "angle_from_the_leaving_atom": 105}, {"atoms": "Ge2–Cl7", "group": "Cl", "length_ang": 3.275, "bond_order": 0.08, "charge": -0.74, "hydrogen_bonds_accepted": 2, "angle_from_the_leaving_atom": 83}]}, {"point": "intermediate 1", "what": "an adduct", "molecules": "GeSiH₅O₃ClF⁻ + H₃O⁺ + 2 H₂O", "free_energy_at_25_C_kJ_per_mol": {"ωB97M-V": 3.4, "PBE0-D3(BJ)": 4.7, "r²SCAN-D4": -1.1, "LC-ωPBE-D3(BJ)": 8.8, "ωB97M-V in C-PCM": 6.1}, "energy_without_thermal_terms_by_ωB97M-V_kJ_per_mol": -65.6, "centre": "Ge2", "centre's_charge": 1.66, "centre's_neighbours": [{"atoms": "Ge2–O5", "group": "O(Si), which leaves", "length_ang": 1.777, "bond_order": 0.73, "charge": -0.97, "hydrogen_bonds_accepted": 0}, {"atoms": "Ge2–O1", "group": "OH", "length_ang": 1.814, "bond_order": 0.69, "charge": -0.81, "hydrogen_bonds_accepted": 1, "angle_from_the_leaving_atom": 119}, {"atoms": "Ge2–O3", "group": "OH", "length_ang": 1.804, "bond_order": 0.72, "charge": -0.83, "hydrogen_bonds_accepted": 1, "angle_from_the_leaving_atom": 120}, {"atoms": "Ge2–F4", "group": "F", "length_ang": 1.843, "bond_order": 0.48, "charge": -0.61, "hydrogen_bonds_accepted": 1, "angle_from_the_leaving_atom": 90}, {"atoms": "Ge2–Cl7", "group": "Cl", "length_ang": 2.378, "bond_order": 0.56, "charge": -0.52, "hydrogen_bonds_accepted": 0, "angle_from_the_leaving_atom": 93}]}, {"point": "saddle 2", "what": "Between the two ends of its descents, H18 moves from O8 to O5.", "unstable_mode_per_cm": "417i", "that_mode_mostly_changes": ["O8–H18", "O5–H18"], "free_energy_at_25_C_kJ_per_mol": {"ωB97M-V": 16.6, "PBE0-D3(BJ)": 17.7, "r²SCAN-D4": 12.5, "LC-ωPBE-D3(BJ)": 16.5, "ωB97M-V in C-PCM": 12.2}, "energy_without_thermal_terms_by_ωB97M-V_kJ_per_mol": -40.5, "note": "By ωB97M-V, with the thermal terms, it lies under a neighbouring minimum, and so is no barrier from that side.", "centre": "Ge2", "centre's_charge": 1.62, "centre's_neighbours": [{"atoms": "Ge2–O5", "group": "OH(Si), which leaves", "length_ang": 1.955, "bond_order": 0.44, "charge": -0.88, "hydrogen_bonds_accepted": 0}, {"atoms": "Ge2–O1", "group": "OH", "length_ang": 1.788, "bond_order": 0.75, "charge": -0.85, "hydrogen_bonds_accepted": 0, "angle_from_the_leaving_atom": 86}, {"atoms": "Ge2–O3", "group": "OH", "length_ang": 1.797, "bond_order": 0.72, "charge": -0.83, "hydrogen_bonds_accepted": 1, "angle_from_the_leaving_atom": 87}, {"atoms": "Ge2–F4", "group": "F", "length_ang": 1.845, "bond_order": 0.51, "charge": -0.63, "hydrogen_bonds_accepted": 0, "angle_from_the_leaving_atom": 177}, {"atoms": "Ge2–Cl7", "group": "Cl", "length_ang": 2.194, "bond_order": 0.8, "charge": -0.37, "hydrogen_bonds_accepted": 0, "angle_from_the_leaving_atom": 91}], "other_changing_bonds": [{"atoms": "O5–H18", "length_ang": 1.169, "bond_order": 0.45}, {"atoms": "O8–H18", "length_ang": 1.249, "bond_order": 0.38}]}, {"point": "intermediate 2", "what": "an adduct", "molecules": "GeSiH₆O₃ClF + 3 H₂O", "free_energy_at_25_C_kJ_per_mol": {"ωB97M-V": 17.9, "PBE0-D3(BJ)": 22.2, "r²SCAN-D4": 18.8, "LC-ωPBE-D3(BJ)": 20.1, "ωB97M-V in C-PCM": 11.9}, "energy_without_thermal_terms_by_ωB97M-V_kJ_per_mol": -43.8, "centre": "Ge2", "centre's_charge": 1.63, "centre's_neighbours": [{"atoms": "Ge2–O5", "group": "OH(Si), which leaves", "length_ang": 1.999, "bond_order": 0.4, "charge": -0.84, "hydrogen_bonds_accepted": 0}, {"atoms": "Ge2–O1", "group": "OH", "length_ang": 1.792, "bond_order": 0.73, "charge": -0.83, "hydrogen_bonds_accepted": 1, "angle_from_the_leaving_atom": 86}, {"atoms": "Ge2–O3", "group": "OH", "length_ang": 1.784, "bond_order": 0.75, "charge": -0.85, "hydrogen_bonds_accepted": 0, "angle_from_the_leaving_atom": 84}, {"atoms": "Ge2–F4", "group": "F", "length_ang": 1.834, "bond_order": 0.52, "charge": -0.62, "hydrogen_bonds_accepted": 0, "angle_from_the_leaving_atom": 176}, {"atoms": "Ge2–Cl7", "group": "Cl", "length_ang": 2.186, "bond_order": 0.82, "charge": -0.36, "hydrogen_bonds_accepted": 0, "angle_from_the_leaving_atom": 90}]}, {"point": "saddle 3", "what": "Between the two ends of its descents, Ge2–O5 breaks.", "unstable_mode_per_cm": "30i", "that_mode_mostly_changes": ["Ge2–O5"], "free_energy_at_25_C_kJ_per_mol": {"ωB97M-V": 26.5, "PBE0-D3(BJ)": 32.1, "r²SCAN-D4": 30.0, "LC-ωPBE-D3(BJ)": 32.9, "ωB97M-V in C-PCM": 23.4}, "energy_without_thermal_terms_by_ωB97M-V_kJ_per_mol": -37.4, "centre": "Ge2", "centre's_charge": 1.64, "centre's_neighbours": [{"atoms": "Ge2–O5", "group": "OH(Si), which leaves", "length_ang": 2.48, "bond_order": 0.16, "charge": -0.88, "hydrogen_bonds_accepted": 0}, {"atoms": "Ge2–O1", "group": "OH", "length_ang": 1.767, "bond_order": 0.8, "charge": -0.85, "hydrogen_bonds_accepted": 0, "angle_from_the_leaving_atom": 78}, {"atoms": "Ge2–O3", "group": "OH", "length_ang": 1.757, "bond_order": 0.81, "charge": -0.84, "hydrogen_bonds_accepted": 1, "angle_from_the_leaving_atom": 85}, {"atoms": "Ge2–F4", "group": "F", "length_ang": 1.781, "bond_order": 0.58, "charge": -0.6, "hydrogen_bonds_accepted": 0, "angle_from_the_leaving_atom": 173}, {"atoms": "Ge2–Cl7", "group": "Cl", "length_ang": 2.164, "bond_order": 0.85, "charge": -0.32, "hydrogen_bonds_accepted": 0, "angle_from_the_leaving_atom": 84}]}, {"point": "the products' complex", "molecules": "GeH₂O₂ClF + SiH₄O + 3 H₂O", "free_energy_at_25_C_kJ_per_mol": {"ωB97M-V": 19.0, "PBE0-D3(BJ)": 15.3, "r²SCAN-D4": 18.8, "LC-ωPBE-D3(BJ)": 20.6, "ωB97M-V in C-PCM": 16.3}, "energy_without_thermal_terms_by_ωB97M-V_kJ_per_mol": -38.6, "centre": "Ge2", "centre's_charge": 1.67, "centre's_neighbours": [{"atoms": "Ge2–O5", "group": "OH(Si), which leaves", "length_ang": 3.604, "bond_order": 0, "charge": -0.9, "hydrogen_bonds_accepted": 1}, {"atoms": "Ge2–O1", "group": "OH", "length_ang": 1.748, "bond_order": 0.85, "charge": -0.87, "hydrogen_bonds_accepted": 0}, {"atoms": "Ge2–O3", "group": "OH", "length_ang": 1.757, "bond_order": 0.81, "charge": -0.84, "hydrogen_bonds_accepted": 1}, {"atoms": "Ge2–F4", "group": "F", "length_ang": 1.759, "bond_order": 0.62, "charge": -0.57, "hydrogen_bonds_accepted": 0}, {"atoms": "Ge2–Cl7", "group": "Cl", "length_ang": 2.148, "bond_order": 0.89, "charge": -0.32, "hydrogen_bonds_accepted": 0}]}], "barrier": {"at_25_C_kJ_per_mol": {"ωB97M-V": 26.5, "PBE0-D3(BJ)": 32.1, "r²SCAN-D4": 31.2, "LC-ωPBE-D3(BJ)": 32.9, "ωB97M-V in C-PCM": 24.7}, "range_over_the_methods_kJ_per_mol": 8.2, "that_range_as_percent_of_ωB97M-V's_barrier": 31, "by_ωB97M-V_it_runs": "from the separate reactants to saddle 3", "its_parts_by_ωB97M-V_kJ_per_mol": {"energy_in_a_vacuum": -107.9, "the_continuum": 70.6, "zero_point_energy": 10.3, "thermal_enthalpy": 0.9, "minus_T_times_entropy": 52.7}, "the_same_rise_by_the_structures'_B3LYP-D4_kJ_per_mol": 23.2}, "rates": [{"celsius": 25, "barrier_by_ωB97M-V_kJ_per_mol": 26.5, "log10_of_the_rate_per_second_with_1_mol_per_L_of_etchant_with_its_parts_together": {"ωB97M-V": 8.2, "PBE0-D3(BJ)": 7.2, "r²SCAN-D4": 7.3, "LC-ωPBE-D3(BJ)": 7.0, "ωB97M-V in C-PCM": 8.5}}, {"celsius": 80, "barrier_by_ωB97M-V_kJ_per_mol": 36.3, "log10_of_the_rate_per_second_with_1_mol_per_L_of_etchant_with_its_parts_together": {"ωB97M-V": 7.5, "PBE0-D3(BJ)": 6.7, "r²SCAN-D4": 7.0, "LC-ωPBE-D3(BJ)": 6.6, "ωB97M-V in C-PCM": 7.7}}], "net_reaction": {"about": "That bond's reaction with the neutral reagent, between separate molecules in the continuum with no explicit water, each at 1 mol/L but for water, which is pure. Against eight measured equilibria, ωB97M-V's net reactions are 28 kJ/mol (109%) too favourable for the four in which HF replaces a borate's OH, and 6 (47%) off on average for the rest.", "smiles": "Cl + [OH][Ge]([OH])([F])[O][SiH3] >> O[SiH3] + [OH][Ge]([OH])([F])[Cl]", "free_energy_at_25_C_kJ_per_mol": {"ωB97M-V": -24.6, "PBE0-D3(BJ)": -29.5, "r²SCAN-D4": -27.4, "LC-ωPBE-D3(BJ)": -21.4, "CCSD(T)": -21.5, "ωB97M-V in C-PCM": -18.5}, "energy_without_thermal_terms_by_ωB97M-V_kJ_per_mol": -26.6}, "other_saddles_or_held_points": {"about": "These are the structures' own B3LYP-D4 energies, with no thermal terms, above the reactants' complex. None is on the paths above.", "list": [{"between": ["intermediate 1", "an adduct"], "is_a_saddle": true, "energy_kJ_per_mol": 30.1, "changing_bonds_ang": ["Ge–O 2.99", "O–H 1.06", "O–H 1.44"]}, {"between": ["the products' complex", "intermediate 1"], "is_a_saddle": true, "energy_kJ_per_mol": 32.6, "changing_bonds_ang": ["Ge–O 2.82"]}, {"between": ["an adduct", "an adduct"], "is_a_saddle": true, "energy_kJ_per_mol": 34.1, "changing_bonds_ang": ["O–H 1.23", "O–H 1.19"]}, {"between": ["the products' complex", "an adduct"], "is_a_saddle": true, "energy_kJ_per_mol": 35.8, "changing_bonds_ang": ["Ge–O 2.74"]}, {"between": ["an adduct", "an adduct"], "is_a_saddle": true, "energy_kJ_per_mol": 37.3, "changing_bonds_ang": ["O–H 1.58", "O–H 1.29", "O–H 1.02", "O–H 1.14"]}, {"between": ["intermediate 2", "an adduct"], "is_a_saddle": true, "energy_kJ_per_mol": 38.3, "changing_bonds_ang": ["Ge–O 2.52"]}, {"between": ["intermediate 1", "an adduct"], "is_a_saddle": true, "energy_kJ_per_mol": 49.8, "changing_bonds_ang": ["Ge–O 2.33", "O–H 1.19", "O–H 1.23", "O–H 1.61"]}]}, "starts_in_the_search": 9847, "series": ["Ge–OSiH₃, with OH or F on the centre, in which what changes is the number of F groups on the centre", "Ge(OH)₂F–OSiH₃ with each etchant"], "structures_ang": {"the separate cluster": ["O -0.633 0.822 -1.717", "Ge 0.634 -0.098 -0.923", "O 2.183 0.728 -1.031", "F 0.801 -1.667 -1.704", "O 0.139 -0.452 0.711", "Si -1.137 -0.211 1.744", "H -0.406 1.087 -2.625", "H 2.908 0.235 -0.610", "H -2.384 -0.746 1.149", "H -0.810 -0.936 2.991", "H -1.296 1.237 2.016"], "the reactants' complex": ["O -1.525 0.825 2.002", "Ge -1.124 -0.729 1.298", "O 0.458 -1.389 1.636", "F -2.272 -1.863 1.980", "O -1.469 -0.739 -0.450", "Si -2.516 -1.618 -1.419", "Cl 0.386 2.993 0.839", "O 2.388 0.002 -1.341", "O 2.316 0.541 1.313", "O 0.172 1.121 -1.519", "H -0.938 1.556 1.672", "H 1.822 1.396 1.299", "H -2.204 -3.061 -1.311", "H -3.914 -1.369 -1.001", "H -2.285 -1.132 -2.797", "H 2.568 0.161 -0.380", "H 3.092 0.460 -1.828", "H 1.128 0.646 -1.510", "H -0.490 0.434 -1.226", "H 3.032 0.650 1.958", "H 0.200 1.813 -0.782", "H 1.175 -0.698 1.567"], "saddle 1": ["O 1.521 -0.400 -0.064", "Ge 0.782 1.071 -0.705", "O -0.635 1.672 0.183", "F 1.996 2.270 -0.294", "O 0.596 1.202 -2.431", "Si 0.422 0.272 -3.797", "Cl -1.034 -1.621 -1.129", "O 1.459 -0.413 2.726", "O -2.255 -1.552 1.712", "O -0.932 0.454 2.530", "H 0.886 -1.132 -0.269", "H -1.462 1.589 -0.325", "H 1.143 -1.012 -3.657", "H 1.023 1.067 -4.894", "H -1.010 0.043 -4.082", "H -1.487 -0.384 2.260", "H 1.662 -0.427 1.763", "H 2.091 0.211 3.119", "H -2.030 -2.376 2.174", "H -1.897 -1.660 0.792", "H 0.033 0.124 2.698", "H -0.872 1.001 1.691"], "intermediate 1": ["O -1.390 -0.386 -0.293", "Ge -0.095 0.211 0.828", "O 1.127 1.408 0.255", "F 0.997 -1.127 0.184", "O 0.025 -0.479 2.461", "Si -0.563 -0.145 3.968", "Cl -1.525 1.972 1.539", "O -0.503 -0.425 -2.751", "O 1.087 1.548 -2.514", "O 1.162 -2.299 -2.241", "H 0.113 0.409 -2.738", "H 0.882 2.301 0.548", "H -0.115 1.183 4.450", "H -0.003 -1.195 4.854", "H -2.042 -0.217 4.009", "H -2.204 0.133 -0.180", "H -0.961 -0.408 -1.847", "H 0.131 -1.231 -2.682", "H 0.719 2.408 -2.772", "H 1.163 1.577 -1.528", "H 1.187 -2.036 -1.294", "H 0.807 -3.202 -2.254"], "saddle 2": ["O 1.569 -2.011 1.306", "Ge 1.861 -0.306 0.855", "O 0.823 1.070 1.365", "F 2.998 -0.045 2.285", "O 0.570 -0.610 -0.582", "Si -0.281 -2.014 -0.933", "Cl 3.439 0.144 -0.602", "O 0.007 1.319 -1.925", "O -2.357 1.913 -1.008", "O -1.915 0.821 1.432", "H 2.105 -2.263 2.075", "H 1.200 1.503 2.148", "H 0.644 -3.110 -1.287", "H -1.147 -2.399 0.202", "H -1.119 -1.663 -2.103", "H 0.608 2.057 -1.729", "H -0.917 1.606 -1.616", "H 0.324 0.335 -1.225", "H -2.298 1.479 -0.115", "H -3.053 1.435 -1.486", "H -0.928 0.858 1.443", "H -2.133 -0.121 1.501"], "intermediate 2": ["O 0.645 -1.731 0.627", "Ge -0.317 -1.934 -0.871", "O -2.090 -1.746 -0.943", "F -0.399 -3.756 -0.690", "O -0.316 0.063 -0.972", "Si -1.640 1.114 -0.999", "Cl 0.806 -2.037 -2.744", "O -0.001 0.196 2.494", "O 1.935 1.103 -0.783", "O 1.642 2.188 1.629", "H 0.859 -2.597 1.013", "H -2.536 -2.608 -0.914", "H -2.437 0.885 -2.220", "H -1.034 2.465 -1.024", "H -2.452 0.939 0.221", "H -0.941 0.410 2.399", "H 0.171 -0.510 1.827", "H 1.039 1.498 2.010", "H 2.070 1.796 -1.448", "H 1.919 1.567 0.105", "H 0.649 0.508 -0.917", "H 2.427 2.187 2.199"], "saddle 3": ["O -2.217 1.571 0.101", "Ge -2.075 -0.088 -0.493", "O -1.270 -1.333 0.450", "F -3.755 -0.553 -0.130", "O 0.207 0.807 -0.870", "Si 1.045 1.116 -2.280", "Cl -2.079 -0.379 -2.637", "O 1.229 -2.083 -0.135", "O 1.662 0.274 1.273", "O -0.361 -0.401 2.947", "H -1.366 2.027 -0.027", "H 1.016 0.141 2.013", "H 0.235 2.046 -3.095", "H 1.291 -0.133 -3.037", "H 2.342 1.737 -1.918", "H -0.350 -1.596 0.152", "H 1.666 -1.379 0.388", "H 1.436 -2.911 0.325", "H 2.334 0.897 1.587", "H -0.914 0.325 3.273", "H -0.834 -0.748 2.159", "H 0.758 0.663 -0.044"], "the products' complex": ["O -1.854 0.189 -1.544", "Ge -1.797 1.405 -0.289", "O -0.274 1.613 0.560", "F -2.079 2.988 -1.002", "O 0.394 -0.689 1.660", "Si -0.291 -1.366 3.011", "Cl -3.462 1.082 1.028", "O 0.620 -0.308 -2.411", "O 0.994 -2.165 -0.435", "O 1.835 1.831 -1.293", "H -0.947 0.000 -1.927", "H 0.006 0.761 1.017", "H -0.671 -0.238 3.889", "H -1.494 -2.160 2.656", "H 0.679 -2.248 3.708", "H 0.651 -1.278 0.884", "H 0.789 -0.442 -3.356", "H 1.137 0.496 -2.138", "H 1.912 -2.477 -0.433", "H 0.925 -1.559 -1.212", "H 1.145 1.894 -0.597", "H 1.783 2.671 -1.775"]}, "run_times": ["search by a learned potential (OrbMol-v2) plus a model of solvation, 3 runs (11 to 22 atoms): 71 to 1,290 s each on 16 vCPUs (AMD EPYC).", "convergence of saddles, with the descents to their ends, by B3LYP-D4 in C-PCM water, in PySCF, 9 runs (22 atoms): 425 to 588 s each on 8 vCPUs (AMD EPYC, Intel Xeon).", "relaxation of the lowest candidates by B3LYP-D4 in C-PCM water, in PySCF, 4 runs (22 atoms): 314 to 525 s each on 8 vCPUs (AMD EPYC, Intel Xeon).", "vibrations by B3LYP-D4 in C-PCM water, in PySCF, 7 runs (22 atoms): 401 to 795 s each on 16 vCPUs (AMD EPYC).", "def2-TZVPD single points in PySCF, in four functionals in SMD water, and in ωB97M-V also in C-PCM and a vacuum, 15 runs (2 to 22 atoms): 9 to 843 s each on 4 vCPUs (AMD EPYC, Intel Xeon).", "relaxation of the lowest candidates by B3LYP-D4 in C-PCM water, in PySCF, 5 runs (2 to 11 atoms): 16 to 324 s each on 4 vCPUs (AMD EPYC).", "vibrations by B3LYP-D4 in C-PCM water, in PySCF, 5 runs (2 to 11 atoms): 7 to 219 s each on 4 vCPUs (AMD EPYC).", "search by a learned potential (OrbMol-v2) plus a model of solvation, 3 runs (2 to 7 atoms): 9 to 111 s each on 4 vCPUs (AMD EPYC)."]}